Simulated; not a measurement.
{"formula": "ZrFeAl", "space_group": "Imma", "property": "magnetocrystalline anisotropy and orbital moments", "method": {"name": "r²SCAN with spin–orbit coupling, in the projected form, by second variation, summed by tetrahedra, without the spins' canting", "program": "dft", "known_error": "On 20 ferromagnetic metals in our tests, given their measured structures and orders, it had the measured easy direction for 16 and the anisotropy constant within a factor of two for 10, but another order can reverse its sign. r²SCAN has no unique form for spins that can tilt. On 60 random magnets with small cells, in the DFT code but with smearing, older PAW data and coarser k-meshes, the spin–orbit part in its multicollinear form, which we trust less, differed from the projected form's by a median of 21%, and had the other sign for 6."}, "notes": ["The anisotropy field is 2K/M, the magnetic hardness is √(K/μ₀M²), and the bound on the energy product is for a coercivity as large as that field.", "The anisotropy is for 0 K, and includes the dipolar energy. We haven't tested the orbital moments against measurements.", "The remaining notes are on the crystal's structure and ground state.", "r²SCAN puts the magnetic metals Cr, Fe and Co too low in energy beside many of their compounds, so one that has been made can seem unstable, most of all where that element is among its competing phases.", "r²SCAN can give a metal moments that are too large, or that the real one lacks, and can choose the wrong order."], "values": {"anisotropy_constant_MJ_per_m3": 0.23, "anisotropy_energy_meV_per_magnetic_atom": 0.07, "easy_axis": "b", "hard_axis": "c", "direction_is_clear_of_the_k_point_error": true, "anisotropy_field_T": 1.7, "magnetic_hardness_parameter": 1.61, "bound_on_the_energy_product_kJ_per_m3": 22, "spin_magnetisation_T": 0.33, "orbital_moments_μB": {"spins along b": {"Zr": -0.022, "Fe": 0.061, "Al": -0.003}, "spins along a": {"Zr": -0.025, "Fe": 0.072, "Al": -0.003}}}, "structure": {"cell": {"a": 5.134, "b": 5.242, "c": 7.215}, "sites": [["Zr", "4e", 0, 0.25, 0.6203], ["Fe", "4c", 0.25, 0.25, 0.25], ["Al", "4a", 0, 0, 0]], "relaxed_in": "r²SCAN", "starting_structure": "a calculated one from the Alexandria database"}, "ground_state": {"method": "r²SCAN", "program": "dft", "energy_above_hull_meV_per_atom": 6, "magnetic_order": "ferrimagnetic"}, "notes_on_the_results": {"notes": ["Spin–orbit coupling is added to the collinear state by second variation. In r²SCAN the spin moments within atomic spheres are Zr −0.54, Fe 2.44, Al −0.04 μB. The magnetic atoms are taken to be those of Fe.", "The easiest direction is b. Spins along a cost 0.070 meV per magnetic atom more, and along c, the hardest, 0.267. The barrier between the first two is K = 0.230 MJ/m³, to within about 0.024 from the k-points and how they are summed.", "In meV per magnetic atom, the energy along a less that along b is made of +0.128 from spin–orbit coupling in second variation with smearing, −0.004 from removing the smearing and −0.054 from the dipolar fields between the atoms (without a sample's shape). Half the change in each element's spin–orbit energy is Zr +0.031, Fe +0.100, Al −0.005. That splits what two elements cause together equally between them, and would add up to the first part if second order were exact.", "Orbital moments are means over a site's atoms, projected on orthogonalised (Löwdin) atomic orbitals, in second variation, and positive where parallel to the atom's spin.", "The dipolar part is summed over the spin density of the run without spin–orbit coupling. It leaves out each atom's field on itself, taking an atom to be all the points that lie nearest to it. With touching spheres as the atoms, it would be −0.053 meV per magnetic atom, in place of −0.054.", "In its projected form, r²SCAN sees the spin density only along the direction that is being tested, so a tilt of the spins away from that direction has no exchange field. Symmetry lets the spins cant when they lie along some of these directions. The projected form leaves out the energy of that canting, which can exceed the whole anisotropy, and reverse its sign.", "The finest k-mesh has 3,456 points. The directions' energies are summed on it by tetrahedra, which have no smearing but converge more slowly with the k-mesh. The density, the spin and orbital moments and the elements' shares have a Gaussian smearing of 0.1 eV. The PAW data and the cutoff, of 561 eV, are the defaults of the DFT code."]}, "run_times": {"this_property": ["r²SCAN single point (6 atoms, 432 k-points, spin-polarised): 24 s on 4 vCPUs (Intel Xeon).", "NumPy and SciPy, dipolar sum over the spin density: 4 s on 4 vCPUs (Intel Xeon).", "r²SCAN single point with force-theorem magnetic anisotropy, continued from the converged state (6 atoms, 432 k-points, 3,456-point k-mesh for the non-self-consistent bands, spin-polarised): 3.2 min on 4 vCPUs (Intel Xeon).", "Together these used 15 vCPU-minutes."]}}